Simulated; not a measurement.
{"material": "GaN with Sc on 33.3% of the cation sites, with the dopants confined to every second basal plane, stress-free", "series": ["GaN with 16 Sc on cation sites, in a cell of 48 formula units, stress-free: the dopants' arrangement changes", "GaN with n Sc on cation sites, in a cell of 48 formula units, with the dopants confined to every second basal plane, stress-free: the number n changes"], "method": "Plane-wave PAW DFT in our DFT code, with static nuclei, in a neutral periodic cell of 48 formula units, Ga32Sc16N48. Structures were searched with the learned potential PET-MAD, which also proposed the steps, and relaxed on r²SCAN+rVV10's forces at the k-point (¼, ¼, ¼). Values in r²SCAN, PBEsol and LDA are each relaxed again in that functional, on its own lattice, and HSE06's are single points on the r²SCAN+rVV10 structures. Energies, gaps and charges are taken on four k-points that include Γ, after a search for lower electronic states, which also tries spin in the main method, and in the others if the gap is narrow. A gap is between the last filled and the first empty level there, a defect's included. The smooth cutoff is centred at 570 eV, or 510 eV in HSE06. The cell's size and c/a are free, and it keeps its hexagonal shape. Coordinations are Hoppe's effective ones, with their weighted bond lengths. The dopants' and vacancies' sites aren't searched again in the reversed state, so it can differ in energy. Uniform reversal is a climbing elastic band on which the columns of atoms along c are held in step. The atoms are otherwise free. A barrier is its top over the starting state. That top wasn't tested for a second unstable direction, so a lower way may lie beside it. The polarisation is half the charge that a reversal moves along c, by Berry phases. Those phases, and the images' and the reversed state's energies, are at (¼, ¼, ¼). The steepest slope is the field along c at which the band's own path would run downhill throughout. Nothing is relaxed in a field, so it only estimates the intrinsic coercive field. Real films switch by nuclei and moving walls, at lower fields. The free path holds no atoms, and its barrier depends on the cell's size. It was searched with PET-MAD, on which its way between the saddles rests. The other methods have only the saddle that is highest in the main one.", "known_errors": ["The checks against measurements give mean differences, for r²SCAN+rVV10 unless another method is named. Our marks were set beforehand. A value's is in brackets, and changes between compositions or stresses have to be within 50% of their size, with 80% going the right way.", "The polarisation, against the remanent one of AlScN, AlBN, AlYN, AlGdN, GaScN and ZnMgO films: 7% off on 15 values (mark 10%); the changes are 37% off; 6 of 6 go the right way. This met our marks.", "The steepest slope of a uniform reversal's energy against its polarisation, in stress-free cells, against alloy films' coercive fields: 4.0 times as large on 9 values (mark 50%). This missed our marks. In clamped AlScN it's 6 times. Films switch by nuclei and moving walls.", "That slope's relative changes, against those of coercive fields: the changes are 39% off; 12 of 14 go the right way. This met our marks.", "Barriers have no measured values. Other dopants weren't checked, nor the effects of vacancies.", "VASP's r²SCAN+rVV10 differs by 1% on 6 barriers (of 228 meV per formula unit on average).", "In undoped crystals, on 24 barriers (of 409 meV per formula unit on average), the differences from the RPA are 3% for r²SCAN+rVV10, 4% for r²SCAN, 8% for PBEsol, 4% for LDA and 2% for HSE06.", "The free path is searched twice, the second time harder, and the lower sound one is kept. ", "Our DFT code warns that the Berry phases' mesh is coarse, but 2×2×4 k-points changed 7 polarisations by 0.2% at most.", "Another quasi-random arrangement of the dopants changed 12 uniform barriers by 4% on average, and 19 meV per formula unit at most."], "starting_state": {"r²SCAN+rVV10": {"a_A": 3.294, "c_A": 5.229, "c_over_a": 1.587, "mean_u": 0.3838, "least_and_most_buckling_of_a_column_A": [0.48, 0.68], "volume_per_cation_site_A3": 24.57, "by_element": {"Sc": {"coordination": 4.0, "bond_A": 2.058, "bader_charge_e": 1.88}, "Ga": {"coordination": 4.0, "bond_A": 1.968, "bader_charge_e": 1.64}, "N": {"coordination": 3.9, "bond_A": 1.993, "bader_charge_e": -1.72}}}, "gap_eV": {"r²SCAN+rVV10": 2.71, "HSE06": 3.54}}, "uniform_reversal": {"by the layered hexagonal structure": {"motion": "Each buckled layer flattens, and buckles the other way.", "barrier_meV_per_formula_unit": {"r²SCAN+rVV10": 214.9, "r²SCAN": 228.0, "PBEsol": 197.9, "LDA": 197.8, "HSE06": 223.0}, "polarisation_uC_per_cm2": {"r²SCAN+rVV10": 118.0, "r²SCAN": 117.9, "PBEsol": 118.0, "LDA": 120.1}, "steepest_slope_as_a_field_there_and_back_MV_per_cm": {"r²SCAN+rVV10": [23.8, 23.8], "r²SCAN": [25.4, 25.4], "PBEsol": [22.2, 22.2], "LDA": [22.2, 22.2]}, "reversed_state's_energy_meV_per_formula_unit": {"r²SCAN+rVV10": 0.2, "r²SCAN": 0.2, "PBEsol": 0.2, "LDA": 0.2}, "r²SCAN+rVV10": {"anions'_mean_travel_against_the_cations_A": 1.215, "effective_charge_of_an_anion_over_that_travel_e": -2.98, "images": {"charge_switched_uC_per_cm2": [0.0, 6.0, 14.6, 27.1, 45.5, 74.7, 118.2, 161.4, 190.6, 208.9, 221.4, 230.0, 236.0], "energy_meV_per_formula_unit": [0.0, 11.4, 41.6, 86.1, 138.5, 190.0, 214.1, 190.2, 138.6, 86.4, 41.9, 11.7, 0.2], "largest_force_left_eV_per_A": 0.04}}, "top": {"r²SCAN+rVV10": {"a_A": 3.465, "c_A": 4.506, "c_over_a": 1.301, "mean_u": 0.5001, "least_and_most_buckling_of_a_column_A": [0.0, 0.0], "volume_per_cation_site_A3": 23.42, "by_element": {"Sc": {"coordination": 4.6, "bond_A": 2.095, "bader_charge_e": 1.91}, "Ga": {"coordination": 4.3, "bond_A": 2.032, "bader_charge_e": 1.66}, "N": {"coordination": 4.4, "bond_A": 2.051, "bader_charge_e": -1.74}}}, "gap_eV": {"r²SCAN+rVV10": 1.26, "HSE06": 2.05}}}}, "lowest_free_path_found": {"search": "PET-MAD relaxed 10 paths, towards 1 reversed state. The one that was kept, by its r²SCAN+rVV10 top, began as the route by the layered hexagonal structure, taken by single columns. It has 21 high summits in PET-MAD, of which r²SCAN+rVV10 refined 1.", "barrier_meV_per_formula_unit": {"r²SCAN+rVV10": 88.0, "r²SCAN": 82.8, "PBEsol": 81.7, "LDA": 87.5, "HSE06": 79.4}, "r²SCAN+rVV10": {"barrier_eV_per_cell": 4.22, "barrier_over_the_lowest_uniform_one": 0.41, "columns_at_the_top": {"under a fifth of the way": 10, "on their way": 1, "over four fifths of the way": 13}}, "top": {"r²SCAN+rVV10": {"a_A": 3.3, "c_A": 5.321, "c_over_a": 1.612, "mean_u": 0.5152, "least_and_most_buckling_of_a_column_A": [-0.72, 0.73], "volume_per_cation_site_A3": 25.1, "by_element": {"Sc": {"coordination": 3.9, "bond_A": 2.057, "bader_charge_e": 1.89}, "Ga": {"coordination": 3.9, "bond_A": 1.962, "bader_charge_e": 1.64}, "N": {"coordination": 3.9, "bond_A": 1.989, "bader_charge_e": -1.72}}}, "gap_eV": {"r²SCAN+rVV10": 2.17, "HSE06": 2.99}}}, "changes": {"from": "GaN with Sc on 33.3% of the cation sites, stress-free", "the barrier to uniform reversal by the layered hexagonal structure, in meV per formula unit": {"r²SCAN+rVV10": 15.2, "r²SCAN": 16.6, "PBEsol": 16.4, "LDA": 17.0, "HSE06": 14.0, "methods_agree_on_the_sign": "yes"}, "the barrier on the lowest free path found, in meV per formula unit": {"r²SCAN+rVV10": -0.1, "r²SCAN": -0.7, "PBEsol": -0.4, "LDA": 0.4, "HSE06": -1.5, "methods_agree_on_the_sign": "too close to tell"}, "the polarisation that reverses by the layered hexagonal structure, in μC/cm²": {"r²SCAN+rVV10": 1.5, "r²SCAN": 1.3, "PBEsol": 1.2, "LDA": 1.4, "methods_agree_on_the_sign": "yes"}}, "r²SCAN+rVV10_structure_at_the_top_by_the_layered_hexagonal_structure": {"cell_A": [[10.394, 0.0, 0.0], [0.0, 12.002, 0.0], [0.0, 0.0, 9.012]], "fractional_positions": {"Sc": "0.9984 0.0075 0.9709; 0.9956 0.0030 0.4709; 0.9965 0.4939 0.9709; 0.1660 0.7503 0.9709; 0.9959 0.4972 0.4709; 0.1635 0.7510 0.4709; 0.3309 0.0043 0.9709; 0.5028 0.2513 0.9710; 0.3364 0.0073 0.4709; 0.3358 0.4965 0.9709; 0.5019 0.7468 0.9709; 0.3349 0.4931 0.4709; 0.5051 0.7544 0.4709; 0.6700 0.0026 0.9709; 0.8329 0.7459 0.9710; 0.6692 0.4963 0.4710", "Ga": "0.1623 0.2514 0.9709; 0.9996 0.1706 0.2235; 0.1660 0.4146 0.2210; 0.1659 0.2517 0.4710; 0.9996 0.1706 0.7184; 0.1660 0.4146 0.7208; 0.9979 0.6661 0.2224; 0.1660 0.9186 0.2220; 0.9978 0.6661 0.7193; 0.1661 0.9186 0.7198; 0.3315 0.1708 0.2201; 0.5028 0.4142 0.2225; 0.5028 0.2461 0.4709; 0.3314 0.1708 0.7218; 0.5028 0.4141 0.7193; 0.3339 0.6658 0.2242; 0.5014 0.9189 0.2188; 0.3340 0.6658 0.7175; 0.5013 0.9188 0.7231; 0.8342 0.2526 0.9709; 0.6691 0.1668 0.2209; 0.8315 0.4129 0.2217; 0.6686 0.0018 0.4709; 0.8323 0.2465 0.4709; 0.6691 0.1668 0.7209; 0.8316 0.4129 0.7200; 0.6686 0.4956 0.9709; 0.6681 0.6643 0.2222; 0.8325 0.9162 0.2199; 0.8301 0.7533 0.4708; 0.6681 0.6643 0.7196; 0.8325 0.9161 0.7219", "N": "0.9988 0.0025 0.2215; 0.1656 0.2504 0.2242; 0.0002 0.1750 0.4710; 0.1645 0.4101 0.4710; 0.9988 0.0024 0.7205; 0.1655 0.2504 0.7177; 0.9980 0.1802 0.9710; 0.1663 0.4086 0.9709; 0.9983 0.4985 0.2215; 0.1661 0.7504 0.2219; 0.9881 0.6710 0.4708; 0.1669 0.9203 0.4710; 0.9984 0.4985 0.7204; 0.1661 0.7504 0.7200; 0.0004 0.6624 0.9710; 0.1642 0.9194 0.9710; 0.3333 0.0026 0.2212; 0.5015 0.2482 0.2229; 0.3331 0.1783 0.4711; 0.5035 0.4045 0.4709; 0.3332 0.0026 0.7208; 0.5015 0.2481 0.7191; 0.3227 0.1756 0.9709; 0.5103 0.4188 0.9711; 0.3345 0.4979 0.2214; 0.5012 0.7505 0.2213; 0.3351 0.6648 0.4709; 0.5091 0.9252 0.4711; 0.3346 0.4978 0.7205; 0.5012 0.7505 0.7206; 0.3331 0.6648 0.9710; 0.5003 0.9181 0.9709; 0.6679 0.0009 0.2224; 0.8331 0.2491 0.2238; 0.6684 0.1645 0.4709; 0.8324 0.4043 0.4710; 0.6679 0.0009 0.7196; 0.8332 0.2491 0.7181; 0.6778 0.1723 0.9711; 0.8239 0.4108 0.9709; 0.6675 0.4983 0.2210; 0.8326 0.7501 0.2228; 0.6750 0.6687 0.4711; 0.8243 0.9144 0.4709; 0.6675 0.4983 0.7210; 0.8326 0.7501 0.7191; 0.6677 0.6534 0.9709; 0.8351 0.9154 0.9710"}}, "run_times": ["one route's r²SCAN+rVV10 relaxations and elastic bands in our DFT code, with starts and steps from PET-MAD (96 atoms): 1,029 s on 8 vCPUs (Intel Xeon).", "a search for paths with PET-MAD, and its r²SCAN+rVV10 saddles in our DFT code, 2 runs (96 atoms): 5,281 to 11,722 s each on 8 vCPUs (Intel Xeon).", "r²SCAN+rVV10 single points in our DFT code, with a search for lower electronic states and Bader charges (96 atoms): 1,548 s on 8 vCPUs (Intel Xeon).", "the phases, bands and saddle relaxed again in r²SCAN, in our DFT code, with steps from PET-MAD (96 atoms): 1,513 s on 8 vCPUs (Intel Xeon).", "r²SCAN single points in our DFT code, with a search for lower electronic states (96 atoms): 490 s on 8 vCPUs (Intel Xeon).", "the phases, bands and saddle relaxed again in PBEsol, in our DFT code, with steps from PET-MAD (96 atoms): 554 s on 8 vCPUs (Intel Xeon).", "PBEsol single points in our DFT code, with a search for lower electronic states (96 atoms): 106 s on 8 vCPUs (AMD EPYC).", "the phases, bands and saddle relaxed again in LDA, in our DFT code, with steps from PET-MAD (96 atoms): 523 s on 8 vCPUs (Intel Xeon).", "LDA single points in our DFT code, with a search for lower electronic states (96 atoms): 146 s on 8 vCPUs (Intel Xeon).", "HSE06 single points in our DFT code, with a search for lower electronic states (96 atoms): 3,345 s on 16 vCPUs (AMD EPYC).", "r²SCAN+rVV10 single points in our DFT code, with a search for lower electronic states and Berry phases (96 atoms): 1,273 s on 8 vCPUs (Intel Xeon).", "r²SCAN single points in our DFT code, with a search for lower electronic states and Berry phases (96 atoms): 821 s on 8 vCPUs (Intel Xeon).", "PBEsol single points in our DFT code, with a search for lower electronic states and Berry phases (96 atoms): 147 s on 8 vCPUs (AMD EPYC).", "LDA single points in our DFT code, with a search for lower electronic states and Berry phases (96 atoms): 283 s on 8 vCPUs (Intel Xeon)."]}